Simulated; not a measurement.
{"formula": "KSc(CO3)2", "space_group": "R-3", "property": "relaxed structure and formation energy", "method": {"name": "r²SCAN", "program": "dft", "known_error": "On oxides and halides in our tests, it missed measured formation enthalpies by 0.07 eV per atom and volumes by 1% on average. Its competing phases and elements may have used any of our builds. Put on one zero, their energies agreed within 0.13 meV per atom in nine of ten, but about one magnetic run in fifty ended in another state."}, "notes": ["A learned potential took the relaxation's first steps, and DFT finished it. No distortion of lower symmetry was looked for, except any that an order of spins or orbitals brings, so the crystal may be unstable against one.", "The hull is built from a list of measured and predicted phases of these elements, in the same method. Most of those were relaxed by a learned potential and then loosely by DFT, which in a few left the potential's cell as it was.", "In our tests the cohesive energies of 22 transition metals missed by 0.4 eV per atom on average, and a compound carries its elements' errors in proportion.", "The formation energy is relative to bcc K, hcp Sc (ferromagnetic in r²SCAN, unlike the real metal; the moments lower that metal by about 40 meV per Sc atom), graphite and O₂ molecules.", "The gap in r²SCAN is typically 20 to 30% too narrow, by our tests."], "caution": "Some of these results are doubtful; see the notes after them.", "structure": {"cell": {"a": 5.037, "c": 17.451}, "sites": [["K", "3a", 0, 0, 0], ["Sc", "3b", 0, 0, 0.5], ["C", "6c", 0, 0, 0.235], ["O", "18f", 0.0498, 0.4574, 0.9028]], "relaxed_in": "r²SCAN", "before_relaxation": {"source": "a calculated one, made by putting other elements into a structure from the Materials Project or the Crystallography Open Database and relaxing it with the learned potential PET-OMat", "space_group": "R-3", "cell": {"a": 5.1, "c": 17.749}, "sites": [["K", "3a", 0, 0, 0], ["Sc", "3b", 0, 0, 0.5], ["C", "6c", 0, 0, 0.2342], ["O", "18f", 0.0497, 0.4601, 0.9022]]}}, "values": {"formation_energy_eV_per_atom": -2.27, "energy_above_hull_meV_per_atom": 0, "cohesive_energy_eV_per_atom": 5.98, "band_gap_eV": 4.36, "gap_is_direct": true, "least_direct_gap_eV": 4.36, "density_g_per_cm3": 2.65, "volume_Å3_per_atom": 12.78, "magnetic_order": "none", "dimensions_of_bonding": 3, "is_polar": false, "nearest_neighbours_Å": {"C–O": 1.28, "Sc–O": 2.09, "K–O": 2.77}, "neighbours": {"K": "6 O at 2.77 Å [KO₆ octahedron, angles 86 to 94°; 6 more O at 3.33 Å]", "Sc": "6 O at 2.09 Å [ScO₆ octahedron]", "C": "3 O at 1.28 Å", "O": "1 C at 1.28 Å, 1 Sc at 2.09 Å (C–O–Sc 136°) and 1 K at 2.77 Å"}, "lowest_mixture_of_other_formulas": [{"formula": "Sc2(CO3)3", "space_group": "I2_13", "share_of_atoms": 0.467, "formation_energy_eV_per_atom": -2.26, "structure_is_by_analogy": true}, {"formula": "K2C2O5", "space_group": "P2_1", "share_of_atoms": 0.45, "formation_energy_eV_per_atom": -1.768, "structure_is_from": "our own calculations"}, {"formula": "Sc2O3", "space_group": "Ia-3", "share_of_atoms": 0.083, "formation_energy_eV_per_atom": -3.857, "structure_is_from": "the Materials Project"}], "energy_above_that_mixture_meV_per_atom": -98}, "notes_on_the_results": {"notes": ["Through its 6 O, Sc shares corners with 6 C. Through its 3 O, C shares corners with 3 Sc. That count leaves out K.", "Learned potentials relaxed some other structures of this formula and put them higher, and DFT didn't calculate them, so one may still be lower. The nearest is in space group C2/c, and is estimated to lie about 40 meV per atom higher.", "The relaxed crystal is itself among the listed phases, one from our own calculations.", "No moments survive from a start with parallel spins.", "The band gap is direct, at the zone-boundary point k = (0, 0, 1.5). Here k is in the reciprocal axes of the conventional cell."]}, "run_times": {"relaxation_and_ground_state": ["The learned potential PET-MAD, first guess at the structure, which DFT may not use (10 atoms): 10 s on 4 vCPUs (Intel Xeon).", "r²SCAN single point, 2 runs (10 atoms): 7 s (81 k-points, spin-polarised) and 8 s (320 k-points) on 4 vCPUs (AMD EPYC).", "r²SCAN relaxation (10 atoms, 81 k-points, 7 steps): 10 s on 4 vCPUs (AMD EPYC).", "r²SCAN single point with band energies, 3 runs (10 atoms, 81 k-points): from 4 s (bands at 12 k-points) to 7 s (bands at 91 k-points) on 4 vCPUs (AMD EPYC), summing to 16 s.", "Together these used 3.4 vCPU-minutes."]}}